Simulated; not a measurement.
{"formula": "Li4Np3S8", "space_group": "R-3m", "property": "band gap", "method": {"name": "HSE06, without phonons or spin–orbit coupling", "program": "dft", "known_error": "We have no test on such magnets, and in our tests on four magnetic dioxides of actinides HSE06 missed the measured gap by 0.3 eV on average."}, "notes": ["Whether the gap is direct is judged in the zone of the magnetic cell, which is twice as large as the crystal's primitive cell and folds its bands.", "Spin–orbit coupling, which is left out, splits a partly filled f shell, and may change this gap markedly.", "The remaining notes are on the crystal's structure and ground state.", "A partly filled 5f shell has several states in r²SCAN, and a calculation can end in one that is up to 0.1 eV per atom above the lowest, with another gap and another ranking of the magnetic orders.", "The ground state's moments on neptunium are the spins alone, without the orbital moments that spin–orbit coupling brings. The real moments on neptunium, and their order, may be quite different, or they may vanish.", "r²SCAN puts the filled 5f levels of neptunium too high and the empty ones too low, so the real gap may be much wider than r²SCAN's.", "r²SCAN can choose the wrong magnetic order, or give one to a crystal that really has none."], "caution": "The crystal's structure or ground state is in some doubt; see the notes after the results.", "values": {"band_gap_eV": 2.38, "gap_type": "indirect", "least_direct_gap_eV": 2.44, "band_gap_with_spin_orbit_eV": null}, "structure": {"cell": {"a": 7.891, "c": 19.399}, "sites": [["Li", "3a", 0, 0, 0], ["Li", "3b", 0, 0, 0.5], ["Li", "6c", 0, 0, 0.365], ["Np", "9d", 0.5, 0, 0.5], ["S", "6c", 0, 0, 0.2425], ["S", "18h", 0.1631, 0.8369, 0.0906]], "relaxed_in": "r²SCAN", "starting_structure": "a calculated one from the Alexandria database"}, "ground_state": {"method": "r²SCAN", "program": "dft", "energy_above_hull_meV_per_atom": 57, "band_gap_eV": 1.15, "band_gap_with_spin_orbit_eV": 1.03, "magnetic_order": "antiferromagnetic"}, "notes_on_the_results": {"notes": ["HSE06 with spin–orbit coupling isn't set up here for magnets. The change that the coupling makes in r²SCAN would leave a gap of 2.25 eV, but what it does to this partly filled shell there needn't hold in HSE06.", "The remaining notes are on the crystal's structure and ground state.", "In its magnetic order, a distortion shifts atoms by up to 0.01 Å, which is averaged out in the structure that is given."]}, "run_times": {"this_property": ["HSE06 single point with band energies, 2 runs (30 atoms, 12 k-points, bands at 9 k-points, spin-polarised): 17 to 26 min each on 32 vCPUs (Intel Xeon).", "PBEsol+U single point, 2 runs (30 atoms, 4 k-points, spin-polarised): 54 s to 2.0 min each on 4 vCPUs (Intel Xeon).", "PBEsol+U single point (30 atoms, 4 k-points, spin-polarised): 1.9 min on 16 vCPUs (Intel Xeon).", "PBEsol+U search for the lowest filling of the orbitals (30 atoms, 4 k-points, spin-polarised, light settings): 18 min on 4 vCPUs (Intel Xeon).", "Together these used 25 vCPU-hours."]}}